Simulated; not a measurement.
{"formula": "Sr3Zn2In", "space_group": "P4/mmm", "property": "orbital make-up of the electronic states", "method": {"name": "r²SCAN, with Löwdin's projections of the states", "program": "our DFT code", "known_error": "In our tests on 61 crystals, our DFT code and VASP agreed within 0.05 eV on a centre and 1 point on a share nine times in ten, but another choice of orbitals often changes a share by 10 to 60% of itself, and typically moves a centre by 0.1 eV, or by 0.3 for an early metal's d and 0.7 for a metal's p."}, "notes": ["Our DFT code projects the states on free atoms' orbitals, made orthogonal by Löwdin's method, and our own script averages over energy, so counts and shares are approximate.", "A shell's centre is the mean energy of the middle 80% of its filled states, over all its element's atoms, and its marks are the means around their 10% and 90% points. Its count includes its share of the bonds, so a formally empty shell has one too.", "In our tests against measurement (in arXiv:1505.05245 and arXiv:2007.11150), r²SCAN put the d states of Zn and Cd 1.6 to 3.2 eV too high.", "Energies are from the Fermi level, and states are counted down to −17 eV. A shell may have gaps between its marks, so its centre is a mean and needn't be a level. Weight in a distant band can pull a mark far out, and the centre too.", "Densities of states are of both spins, and are converged to about 5%, except beside narrow peaks and in dips. Those at the Fermi level are averaged over about 0.1 eV, so beside a steep edge they take in its tail.", "The rest of the states lies in shells that aren't named, such as most elements' outer s, or in no orbital, as between the atoms. Most metals' empty p shells aren't projected on, so their neighbours' counts and shares take in part of that weight.", "The empty d shell of Sr is projected on for the shares, and not for the counts.", "The d shell of Sr is wide enough to take in part of the neighbours' states, so its weight at the Fermi level can be too high.", "These states are calculated without spin–orbit coupling, which would split In 5p."], "structure": {"cell": {"a": 3.93, "c": 11.936}, "sites": [["Sr", "1a", 0, 0, 0], ["Sr", "2g", 0, 0, 0.3226], ["Zn", "2h", 0.5, 0.5, 0.1639], ["In", "1d", 0.5, 0.5, 0.5]], "relaxed_in": "r²SCAN", "starting_structure": "a calculated one from the Alexandria database"}, "values": {"filled_shells": {"Zn 3d": {"electrons_per_atom": 10.0, "centre_eV": -7.19, "lower_mark_eV": -7.2, "upper_mark_eV": -7.1}, "In 5s": {"electrons_per_atom": 1.7, "centre_eV": -5.08, "lower_mark_eV": -6.2, "upper_mark_eV": -2.6}, "In 5p": {"electrons_per_atom": 2.9, "centre_eV": -1.12, "lower_mark_eV": -3.3, "upper_mark_eV": -0.3}}, "states_at_the_fermi_level_per_eV_per_atom": 0.59, "mean_states_per_eV_per_atom_in_ranges_from_the_fermi_level": {"−1.5 to 0 eV": 0.65, "−0.3 to 0 eV": 0.63, "0 to 0.3 eV": 0.57, "0 to 1.5 eV": 0.54}, "shares_at_the_fermi_level_percent": {"Sr 4d": 53, "In 5p": 18, "In 5s": 1, "the rest": 27}, "states_at_the_fermi_level_per_eV_per_atom_of_its_element": {"Sr 4d": 0.63, "Zn 3d": 0.004, "In 5s": 0.045, "In 5p": 0.64}}, "ground_state": {"method": "r²SCAN", "program": "our DFT code", "energy_above_hull_meV_per_atom": 48, "magnetic_order": "none"}, "notes_on_the_results": {"notes": ["Within 1.5 eV of the Fermi level the density of states, per eV and atom and averaged over about 0.1 eV, is highest (1.05) at −0.70 eV. It stays above half of that from −1.03 to +0.88 eV. Within 1.5 eV of the Fermi level it is lowest (0.36) at the lower end of that range."]}, "run_times": {"this_property": ["Our DFT code, r²SCAN single point with density of states, 2 runs (6 atoms, 243 k-points, 1,734-point k-mesh for the density of states): 34 to 35 s each on 4 vCPUs (AMD EPYC).", "Of these, the runs added for the analysis of the shells (methods run: r²SCAN) used 2.3 vCPU-minutes.", "Of these, the runs added for the analysis of the Fermi level (methods run: r²SCAN) used 2.3 vCPU-minutes.", "A calculation may also rest on runs that weren't added for it."]}}